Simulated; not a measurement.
{"formula": "HgIn2Se4", "space_group": "I-4", "property": "band gap", "method": {"name": "HSE06, without phonons or spin–orbit coupling, but for the values that name the coupling", "program": "dft", "known_error": "In our tests on 150 semiconductors to which it gave 1 to 4 eV, HSE06 missed the measured gap by 0.3 eV on average, and was up to about 1 eV too narrow in ionic ones."}, "notes": ["The change that spin–orbit coupling makes to the gap is from HSE06 made self-consistent with it.", "In our tests on 16 gaps under 4 eV, HSE06 with the coupling was 0.2 eV narrower than measured on average, and it can be 1 eV narrower in an ionic crystal."], "structure": {"cell": {"a": 5.877, "c": 11.575}, "sites": [["Hg", "2a", 0, 0, 0], ["In", "2b", 0, 0, 0.5], ["In", "2c", 0, 0.5, 0.25], ["Se", "8g", 0.2217, 0.2674, 0.639]], "relaxed_in": "r²SCAN+rVV10", "starting_structure": "a measured one from the Crystallography Open Database"}, "values": {"band_gap_eV": 1.45, "gap_type": "direct", "valence_top_at": "Γ", "conduction_bottom_at": "Γ", "least_direct_gap_eV": 1.45, "band_gap_with_spin_orbit_eV": 1.31, "least_direct_gap_with_spin_orbit_eV": 1.31}, "measured": ["Measured: band gap 1.45 eV.", "Measured: band gap 1.58 eV (experimental column of Table 2)."], "ground_state": {"method": "r²SCAN+rVV10", "program": "dft", "energy_above_hull_meV_per_atom": 0, "band_gap_eV": 1.0, "band_gap_with_spin_orbit_eV": 0.88, "magnetic_order": "none"}, "run_times": {"this_property": ["HSE06 single point with band energies (7 atoms, 75 k-points, bands at 1 k-point): 59 s on 16 vCPUs (Intel Xeon).", "HSE06 single point (7 atoms, 16 k-points): 7 s on 16 vCPUs (AMD EPYC).", "HSE06+SOC single point (7 atoms, 16 k-points): 24 s on 16 vCPUs (AMD EPYC).", "Together these used 24 vCPU-minutes."]}}